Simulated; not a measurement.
{"title": "COF₂ breaking its C–F bond, on bare rutile GeO₂(110)", "sort": "an etchant's dissociation", "process": "chemical etching, by neutral molecules or atoms in a vacuum, with no ions, light or solvent", "equation": "the surface + COF₂(g) → COF (on 1 O) + F (on 1 Ge)", "notation": "A star marks an atom that is bound to the rest of the solid, a dot a dangling bond, and (g) one molecule or atom in the gas.", "surface": "bare rutile GeO₂(110).", "molecules": ["COF₂, carbonyl fluoride"], "series": [{"series": "A molecule breaks one of its bonds on a bare surface (the surface: bare rutile GeO₂(110))", "what_changes": "the etchant", "here": "COF₂"}, {"series": "A molecule breaks one of its bonds on a bare surface (the etchant: COF₂)", "what_changes": "the surface and its site", "here": "bare rutile GeO₂(110)"}], "method": {"slab": "The slab was cut from the bulk crystal, with 4 trilayers, of which the lowest 2 are held. Its back is bare and relaxed. For this record DFT relaxed all but the 72 held atoms of the slab's 144 (Ge₄₈O₉₆), in a periodic cell of 10.62 by 10.62 Å at 72° (1.07 nm²) that is 27.5 Å high. The cell's sides and the held atoms' places were set beforehand, with our DFT code, another plane-wave PAW code.", "dft": "Plane-wave PAW DFT in VASP 6.6.1, with a cutoff of 500 eV, the Γ point alone, Gaussian smearing of 0.01 eV and a dipole correction. Each gas is one molecule in a box, at the same cutoff. The PAW datasets are VASP's C_GW_new, F_GW_new, Ge_d and O_GW_new, whose projectors are applied in real space on slabs. Structures were converged on r²SCAN+rVV10's own forces, to 0.03 eV/Å unless a doubt says otherwise, by our optimiser, in which a learned potential only chooses the next point. Each energy is then a single point from a fresh start, with its total moment held at a whole number. Where a closed shell on a slab had orbitals that polarise easily, or a narrow gap, a start with opposed moments was tried too, and a triplet if that won, if the gap was narrow or, in r²SCAN+rVV10, if one atom had filled and empty levels close together. A molecule with a small gap was tried at other total moments. Other methods began from r²SCAN+rVV10's moments, and on a slab kept an open shell's total. The lowest state is given, and that search can miss a lower one. The values in HSE06-D3(BJ), rev-vdW-DF2 and RPBE are such single points on r²SCAN+rVV10's structures, and not those methods' own minima or saddles. RPBE has no dispersion term, so can put a state that dispersion binds, as it does a large adsorbed molecule, far too high. Short launches in RPBE start each run, seed its spins, and print the charges of r²SCAN+rVV10's orbitals, which they then hold still. Their energies and forces, of which VASP can warn, aren't used. HSE06's exact exchange is on VASP's coarser grid (PRECFOCK = Fast), which by an estimate puts about 1% of such cases off by 0.02 to 0.05 eV, or over 10% of a small value.", "search": "Paths were searched with the potential PET-MAD (PET-MAD-S 1.6, learned from r²SCAN without spin), with D3(BJ) added. From 1 choice of reacting atoms it relaxed 96 poses with the bonds half made, tried to climb from 2 of them to saddles, and drove the bonds from 10 other starts, and found 10 paths, repeats included. 2 of the lowest paths were then tried in DFT. The record gives one that runs downhill from the gas if there is one, and otherwise the lowest, preferring those without side reactions. Each saddle has a negative curvature in DFT, and was followed down on both sides. A lower path, or another reaction altogether, may exist. Any barrier between the gas and the path's start wasn't searched for in DFT. Beside those counts, a second search from 22 new starts, with another learned potential, offered DFT one further path. The path that is given came from it. The lowest product was also sought by a second search, from new starts.", "zero_point_terms": "They are harmonic, from the vibrations of 13 atoms at and around the reacting bonds, with all the others held. DFT's are from central differences of 0.03 Å, which soften the turning of an X–H, so that a free H₂'s or HF's reads up to about 200i cm⁻¹. "}, "known_errors": ["This sort of step hasn't been checked against measurements. Where 17 saddles from the same search were set against experiments, mostly for small molecules on silicon and metals, r²SCAN+rVV10's energy from the gas was off by 0.38 eV on average (70% of their mean size), and too low in 16. These checks, and any counts of repeated searches, are from calculations in our DFT code, another code. The quickest 26 of 28 steps that were searched afresh in both codes had the same sort of outcome, though in one a search found only a part of the path. Their r²SCAN+rVV10 barriers and other energies differed by a mean 0.018 eV (under 2%), and by at most 0.05 eV but for two reaction energies (0.13 and 0.28 eV), whose searches probably found different products. The other 2 weren't compared.", "In a random 44 steps with a whole barrier, a harder search from another seed moved that by a mean 0.04 eV (3%), and lowered no highest saddle by over 0.05 eV, but in two it found only a barrier 0.3 or 0.5 eV (5 or 48%) higher. Of eight with a partial or stray path, it lowered one by 1.05 eV (75% of those barriers' mean). Of 11 with no barrier, it gave a saddle in one. ", "Energies are electronic ones, extrapolated to no smearing, with no zero-point, thermal or entropy terms and no spin–orbit coupling. They hold for this slab and coverage, and the slab's size wasn't varied for this case.", "The usual search tries only some starts, at nearby pairs of sites, so for a dissociation it can miss a much easier route, such as an attack from another side or by a farther atom."], "doubts": ["Binding on this face changes with the number of layers. On the bare slab, split water is bound about 0.1 eV (7%) more weakly than with five or six."], "reacting_bonds": {"mechanism_searched": "One C–F bond parts. The halves were drawn towards open atoms of the surface, but are free to end anywhere, or to part further.", "site_and_mechanism": "with F drawn to Ge and C to O", "bonds_to_break": ["F147–C145"], "pairs_that_the_search_drew_together": ["Ge115–F147", "O139–C145"]}, "outcome": "One saddle was found on the path. The lowest product found with no other bond of the gas parted is COF (on 1 Ge and 1 O) + F (on 1 Ge).", "values": [{"quantity": "barrier", "definition": "The energy of the saddle less that of the adsorbed complex. The path itself starts 0.04 eV above the latter, and no barrier between those two was calculated.", "eV": {"r²SCAN+rVV10": 0.68, "HSE06-D3(BJ)": 0.84, "rev-vdW-DF2": 0.61, "RPBE": 0.69}, "agreement": "The slab's 3 methods with dispersion span 0.23 eV, or 34% of r²SCAN+rVV10's value.", "zero_point_term_to_add_eV": {"r²SCAN+rVV10": -0.05}}, {"quantity": "saddle's energy from the gas", "definition": "The energy of the saddle less that of the reactants apart. It's negative where the saddle lies below the gas's level.", "eV": {"r²SCAN+rVV10": -0.18, "HSE06-D3(BJ)": 0.15, "rev-vdW-DF2": -0.01, "RPBE": 0.83}, "agreement": "The slab's 3 methods with dispersion disagree on the sign, and span 0.33 eV, or 183% of r²SCAN+rVV10's value. RPBE, without dispersion, has the opposite sign to r²SCAN+rVV10.", "zero_point_term_to_add_eV": {"r²SCAN+rVV10": 0.0}}, {"quantity": "reverse barrier", "definition": "The energy of the saddle less that of the path's end.", "eV": {"r²SCAN+rVV10": 1.48, "HSE06-D3(BJ)": 1.65, "rev-vdW-DF2": 1.33, "RPBE": 1.37}, "agreement": "The slab's 3 methods with dispersion span 0.32 eV, or 22% of r²SCAN+rVV10's value.", "zero_point_term_to_add_eV": {"r²SCAN+rVV10": -0.04}}, {"quantity": "largest rise", "definition": "Each method's own largest rise from one state to a later one, between the reactants and the products, among the states that it calculated. In r²SCAN+rVV10 it's from the adsorbed complex to the saddle.", "eV": {"r²SCAN+rVV10": 0.68, "HSE06-D3(BJ)": 0.84, "rev-vdW-DF2": 0.61, "RPBE": 0.83}, "agreement": "The slab's 3 methods with dispersion span 0.23 eV, or 34% of r²SCAN+rVV10's value.", "zero_point_term_to_add_eV": {"r²SCAN+rVV10": -0.05}}, {"quantity": "adsorption energy", "definition": "The energy of the adsorbed complex less that of the reactants apart. It's negative where the gas binds, before it reacts. Only places near the reacting sites were searched.", "eV": {"r²SCAN+rVV10": -0.86, "HSE06-D3(BJ)": -0.68, "rev-vdW-DF2": -0.62, "RPBE": 0.14}, "agreement": "The slab's 3 methods with dispersion agree on the sign, and span 0.24 eV, or 28% of r²SCAN+rVV10's value. RPBE, without dispersion, has the opposite sign to r²SCAN+rVV10.", "zero_point_term_to_add_eV": {"r²SCAN+rVV10": 0.05}}, {"quantity": "reaction energy", "definition": "The energy of the path's end less that of the reactants apart. It's negative where the step releases energy. The product is the minimum in which this path ends, and may not be the lowest.", "eV": {"r²SCAN+rVV10": -1.66, "HSE06-D3(BJ)": -1.5, "rev-vdW-DF2": -1.34, "RPBE": -0.54}, "agreement": "The slab's 3 methods with dispersion agree on the sign, and span 0.32 eV, or 19% of r²SCAN+rVV10's value. RPBE, without dispersion, has the same sign as r²SCAN+rVV10.", "zero_point_term_to_add_eV": {"r²SCAN+rVV10": 0.04}}, {"quantity": "reaction energy to the lowest product found", "definition": "The energy of the same bond's splitting, to the lowest product of a separate search over sites and conformers, which a learned potential proposed and DFT relaxed. No path to that product was calculated. This case's series take this value. Its route or site: with F drawn to Ge and C to O. In it Ge115 is bonded to F147, O127, O132, O138, O133 and O103; O139 is bonded to C145, Ge126 and Ge121; C145 is bonded to O146, O139 and F148; F147 is bonded to Ge115.", "eV": {"r²SCAN+rVV10": -1.99, "HSE06-D3(BJ)": -1.81, "rev-vdW-DF2": -1.62, "RPBE": -0.64}, "agreement": "The slab's 3 methods with dispersion agree on the sign, and span 0.37 eV, or 19% of r²SCAN+rVV10's value. RPBE, without dispersion, has the same sign as r²SCAN+rVV10."}], "rate_constants": {"about": "log₁₀ of rates in s⁻¹ over one saddle at one site, by harmonic transition-state theory. Each takes its method's energies, and r²SCAN+rVV10's quantum vibrations of the atoms that the zero-point terms cover, with those under 50 cm⁻¹ raised to that. The spread is that of the methods with dispersion. It isn't the whole error, since tunnelling, other paths, anharmonic motion and the other atoms' entropy are left out. None is given where a barrier is too low for the theory, or from a molecule that the method binds by under 3kT. They haven't been checked against measurements, and aren't rates of growth or etching.", "tables": [{"of": "From the gas over the saddle. It's for a free site and an ideal gas at 1 Torr, and holds while adsorbed molecules mostly desorb again. None is given where they would mostly fill the site.", "rates": [{"celsius": 25, "log10_per_second": {"r²SCAN+rVV10": null, "HSE06-D3(BJ)": -2.5, "rev-vdW-DF2": 0.2, "RPBE": -13.9}}, {"celsius": 250, "log10_per_second": {"r²SCAN+rVV10": 2.1, "HSE06-D3(BJ)": -1.1, "rev-vdW-DF2": 0.4, "RPBE": -7.6}, "spread_in_decades": 3.2}, {"celsius": 600, "log10_per_second": {"r²SCAN+rVV10": 1.8, "HSE06-D3(BJ)": -0.1, "rev-vdW-DF2": 0.8, "RPBE": -4.0}, "spread_in_decades": 1.9}]}, {"of": "From the adsorbed complex over the saddle. The molecule can desorb instead, so this doesn't rank gases by how readily they react. ", "rates": [{"celsius": 25, "log10_per_second": {"r²SCAN+rVV10": 1.5, "HSE06-D3(BJ)": -1.1, "rev-vdW-DF2": 2.7, "RPBE": null}, "spread_in_decades": 3.8}, {"celsius": 250, "log10_per_second": {"r²SCAN+rVV10": 6.2, "HSE06-D3(BJ)": 4.7, "rev-vdW-DF2": 6.9, "RPBE": null}, "spread_in_decades": 2.2}, {"celsius": 600, "log10_per_second": {"r²SCAN+rVV10": 8.7, "HSE06-D3(BJ)": 7.8, "rev-vdW-DF2": 9.1, "RPBE": null}, "spread_in_decades": 1.3}]}, {"of": "Backwards from the path's end over the saddle.", "rates": [{"celsius": 25, "log10_per_second": {"r²SCAN+rVV10": -12.0, "HSE06-D3(BJ)": -14.9, "rev-vdW-DF2": -9.4, "RPBE": -10.0}, "spread_in_decades": 5.5}, {"celsius": 250, "log10_per_second": {"r²SCAN+rVV10": -1.4, "HSE06-D3(BJ)": -3.1, "rev-vdW-DF2": 0.0, "RPBE": -0.3}, "spread_in_decades": 3.1}, {"celsius": 600, "log10_per_second": {"r²SCAN+rVV10": 4.2, "HSE06-D3(BJ)": 3.2, "rev-vdW-DF2": 5.1, "RPBE": 4.9}, "spread_in_decades": 1.9}]}]}, "states": {"about": "All of these are r²SCAN+rVV10's, unless a key names another method. An atom's number is its place in the cell, and a bonded neighbour is any atom within about 1.3 times the sum of the covalent radii, which at a saddle can be a mere contact. Energies count from the surface before the step, with any arriving gas far away. An imaginary wavenumber is from DFT's curvature along a direction that the optimiser's model gave, so its size is roughly a lower limit. Stiff vibrations are the harmonic ones above 1300 cm⁻¹, of the atoms around the reacting bonds alone. A slab's gap and edges are those of the whole thin slab at its k-points, surface states and underside included, so they aren't the material's own. Where a molecule has no bound empty level, its LUMO is a state of its box. The dipole is the whole cell's, and is positive where its positive end is on top. Bader's charges are from VASP's smooth valence density, in basins that critic2 found, and in tests lay up to 0.23 e from those of our DFT code (about 6% of Si's, and 10% of H's). ", "in_order": [{"state": "the surface before the step", "is": "a minimum", "bonded_neighbours_Å": {"Ge115": "O103 1.80, O132 1.87, O127 1.87, O138 1.87, O133 1.87", "O139": "Ge121 1.79, Ge126 1.79"}, "bader_charges_e": {"Ge115": 2.5, "O139": -1.21}, "gap_eV": {"r²SCAN+rVV10": 2.26, "HSE06-D3(BJ)": 3.49}, "band_edges_from_the_vacuum_eV": {"r²SCAN+rVV10": {"highest_filled": -8.28, "lowest_empty": -6.02}, "HSE06-D3(BJ)": {"highest_filled": -9.17, "lowest_empty": -5.68}}, "dipole_e_Å": -0.01}, {"state": "the arriving gas", "is": "a molecule of COF₂", "lengths_Å": {"F147–C145": 1.32}, "stiff_vibrations_per_cm": [1967], "bonded_neighbours_Å": {"C145": "O146 1.17, F147 1.32, F148 1.32", "F147": "C145 1.32"}, "bader_charges_e": {"C145": 2.46, "F147": -0.65}, "homo_lumo_gap_eV": {"r²SCAN+rVV10": 7.49, "HSE06-D3(BJ)": 9.05}}, {"state": "the adsorbed complex", "is": "a minimum off the path, the lowest that was found with the gas whole, which may lie at another site", "energy_eV": -0.86, "lengths_Å": {"F147–C145": 1.29, "O146–Ge120": 2.18, "C145–Ge120": 3.1}, "stiff_vibrations_per_cm": [1350, 1819], "bonded_neighbours_Å": {"Ge120": "O108 1.86, O131 1.87, O132 1.87, O137 1.87, O138 1.88, O146 2.18", "C145": "O146 1.20, F148 1.29, F147 1.29", "O146": "C145 1.20, Ge120 2.18", "F147": "C145 1.29"}, "bader_charges_e": {"Ge120": 2.54, "C145": 2.52, "O146": -1.22, "F147": -0.64, "sum over the atoms from the gas": 0.03}, "gap_eV": {"r²SCAN+rVV10": 2.3, "HSE06-D3(BJ)": 3.53}, "dipole_e_Å": 0.4, "other_bonds_since_the_reactants": "Ge120–O146 formed"}, {"state": "the path's start", "is": "a minimum", "energy_eV": -0.82, "lengths_Å": {"F147–C145": 1.3, "Ge115–F147": 3.09, "O139–C145": 3.97}, "other_bonds_since_the_reactants": "Ge120–O146 formed"}, {"state": "the saddle", "is": "a saddle", "energy_eV": -0.18, "lengths_Å": {"F147–C145": 1.57, "Ge115–F147": 2.04, "O139–C145": 2.0}, "imaginary_wavenumber_per_cm": 309, "stiff_vibrations_per_cm": [2026], "bonded_neighbours_Å": {"Ge115": "O103 1.87, O127 1.87, O138 1.88, O132 1.88, O133 1.88, F147 2.04", "O139": "Ge126 1.85, Ge121 1.85", "C145": "O146 1.16, F148 1.29, F147 1.57", "F147": "C145 1.57, Ge115 2.04"}, "bader_charges_e": {"Ge115": 2.56, "O139": -1.18, "C145": 2.3, "F147": -0.62, "sum over the atoms from the gas": -0.11}, "gap_eV": {"r²SCAN+rVV10": 2.3, "HSE06-D3(BJ)": 3.53}, "dipole_e_Å": 0.05}, {"state": "the path's end", "is": "a minimum", "energy_eV": -1.66, "lengths_Å": {"F147–C145": 2.88, "Ge115–F147": 1.75, "O139–C145": 1.36}, "stiff_vibrations_per_cm": [1926], "bonded_neighbours_Å": {"Ge115": "F147 1.75, O132 1.88, O127 1.89, O138 1.91, O133 1.91, O103 2.00", "O139": "C145 1.36, Ge121 1.98, Ge126 1.99", "C145": "O146 1.18, O139 1.36, F148 1.32", "F147": "Ge115 1.75"}, "bader_charges_e": {"Ge115": 2.6, "O139": -1.25, "C145": 2.37, "F147": -0.72, "sum over the atoms from the gas": -0.14}, "gap_eV": {"r²SCAN+rVV10": 2.3, "HSE06-D3(BJ)": 3.53}, "dipole_e_Å": -0.25}]}, "structures": {"about": "Positions in Å of the reacting groups and the atoms that hold them, with the vacuum along +z. The minima and saddles are r²SCAN+rVV10's. The slab is periodic in its plane, so two bonded atoms may be printed a cell apart.", "the path's start": "O103 8.80 2.53 14.66; Ge115 8.80 2.52 16.45; Ge120 6.47 0.84 16.55; Ge121 11.78 0.84 16.87; Ge126 9.46 -0.83 16.84; O127 9.29 4.30 16.77; O132 6.97 2.63 16.75; O133 10.64 2.43 16.77; O138 8.33 0.75 16.72; O139 10.61 0.00 17.94; C145 7.17 1.09 19.60; O146 6.39 0.74 18.76; F147 8.24 1.79 19.40; F148 7.03 0.82 20.85", "the saddle": "O103 8.79 2.53 14.71; Ge115 8.82 2.48 16.58; Ge120 6.47 0.82 16.46; Ge121 11.80 0.86 16.80; Ge126 9.43 -0.86 16.81; O127 9.31 4.28 16.78; O132 6.96 2.58 16.78; O133 10.70 2.41 16.63; O138 8.30 0.68 16.64; O139 10.54 0.10 17.93; C145 9.67 1.09 19.43; O146 8.93 0.36 19.94; F147 9.03 2.25 18.60; F148 10.77 1.64 19.81", "the path's end": "O103 8.80 2.52 14.75; Ge115 8.80 2.51 16.75; Ge120 6.47 0.82 16.45; Ge121 11.86 0.92 16.72; Ge126 9.36 -0.89 16.73; O127 9.33 4.32 16.71; O132 6.92 2.58 16.70; O133 10.71 2.41 16.66; O138 8.30 0.67 16.66; O139 10.59 0.05 17.98; C145 10.44 0.16 19.33; O146 9.86 -0.60 20.02; F147 8.86 2.41 18.49; F148 11.09 1.23 19.75"}, "run_times": ["search for the step's paths with the learned potential PET-MAD and D3(BJ) (148 atoms): 937 s on 16 vCPUs (AMD EPYC).", "starts for a second search with the learned potential PET-MAD and D3(BJ) (148 atoms): 407 s on 8 vCPUs (AMD EPYC).", "searches for saddles and their ends with a learned potential, and not DFT (148 atoms): 35 s on one shared H100.", "single points on a second search's paths with the learned potential PET-MAD and D3(BJ) (148 atoms): 88 s on 4 vCPUs (Intel Xeon).", "r²SCAN+rVV10 relaxation in VASP, with the learned potential PET-MAD choosing the steps, 7 runs (144 to 148 atoms): 640 to 3,745 s each on 32 vCPUs (AMD EPYC, Intel Xeon).", "r²SCAN+rVV10 single point in VASP, after a rough start in RPBE, 10 runs (144 to 148 atoms): 522 to 1,091 s each on 32 vCPUs (AMD EPYC, Intel Xeon).", "r²SCAN+rVV10 relaxation of a molecule in VASP, with the learned potential PET-MAD choosing the steps (4 atoms): 619 s on 8 vCPUs (AMD EPYC).", "r²SCAN+rVV10 single point of a molecule in VASP, after a rough start in RPBE (4 atoms): 80 s on 8 vCPUs (AMD EPYC).", "r²SCAN+rVV10 search for saddles and their ends in VASP, with the learned potential PET-MAD choosing the steps (148 atoms): 16,275 s on 32 vCPUs (AMD EPYC).", "search for the lowest product with the learned potential PET-MAD and D3(BJ) (148 atoms): 524 s on 16 vCPUs (Intel Xeon).", "first guesses at the step's saddles with the learned potential PET-MAD and D3(BJ) (148 atoms): 265 s on 16 vCPUs (Intel Xeon).", "relaxations with a learned potential, and not DFT (148 atoms): 49 s on one shared H100.", "checks of the proposed structures with the learned potential PET-MAD and D3(BJ) (148 atoms): 23 s on 8 vCPUs (Intel Xeon).", "rev-vdW-DF2 single point in VASP, after a rough start in RPBE, 5 runs (144 to 148 atoms): 492 to 1,792 s each on 16 vCPUs (AMD EPYC, Intel Xeon).", "RPBE single point in VASP, after a rough start in RPBE, 5 runs (144 to 148 atoms): 359 to 1,555 s each on 16 vCPUs (AMD EPYC, Intel Xeon).", "HSE06-D3(BJ) single point in VASP, after a rough start in RPBE, 5 runs (144 to 148 atoms): 1,211 to 3,114 s each on 32 vCPUs (AMD EPYC, Intel Xeon).", "rev-vdW-DF2 single point of a molecule in VASP, after a rough start in RPBE (4 atoms): 43 s on 8 vCPUs (AMD EPYC).", "RPBE single point of a molecule in VASP, after a rough start in RPBE (4 atoms): 26 s on 8 vCPUs (AMD EPYC).", "HSE06-D3(BJ) single point of a molecule in VASP, after a rough start in RPBE (4 atoms): 36 s on 8 vCPUs (AMD EPYC).", "r²SCAN+rVV10 force constants by finite differences in VASP, 4 runs (144 to 148 atoms): 12,069 to 16,774 s each on 32 vCPUs (AMD EPYC, Intel Xeon).", "r²SCAN+rVV10 force constants by finite differences in VASP (4 atoms): 555 s on 8 vCPUs (AMD EPYC)."]}